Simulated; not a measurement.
{"formula": "NbWB2", "space_group": "Pmc2_1", "property": "orbital make-up of the electronic states", "method": {"name": "r²SCAN, with Löwdin's projections of the states", "program": "our DFT code", "known_error": "In our tests on 61 crystals, our DFT code and VASP agreed within 0.05 eV on a centre and 1 point on a share nine times in ten, but another choice of orbitals often changes a share by 10 to 60% of itself, and typically moves a centre by 0.1 eV, or by 0.3 for an early metal's d and 0.7 for a metal's p."}, "notes": ["Our DFT code projects the states on free atoms' orbitals, made orthogonal by Löwdin's method, and our own script averages over energy, so counts and shares are approximate.", "A shell's centre is the mean energy of the middle 80% of its filled states, over all its element's atoms, and its marks are the means around their 10% and 90% points. Its count includes its share of the bonds, so a formally empty shell has one too.", "Energies are from the Fermi level, and states are counted down to −17 eV. A shell may have gaps between its marks, so its centre is a mean and needn't be a level. Weight in a distant band can pull a mark far out, and the centre too.", "Densities of states are of both spins, and are converged to about 5%, except beside narrow peaks and in dips. Those at the Fermi level are averaged over about 0.1 eV, so beside a steep edge they take in its tail.", "The rest of the states lies in shells that aren't named, such as most elements' outer s, or in no orbital, as between the atoms. Most metals' empty p shells aren't projected on, so their neighbours' counts and shares take in part of that weight.", "These states are calculated without spin–orbit coupling, which would split W 5d."], "caution": "The crystal's structure or ground state is in some doubt; see the notes after the results.", "structure": {"cell": {"a": 3.132, "b": 4.606, "c": 6.014}, "sites": [["Nb", "2a", 0, 0.1282, 0], ["W", "2b", 0.5, 0.3708, 0.3506], ["B", "2a", 0, 0.3577, 0.6397], ["B", "2b", 0.5, 0.1554, 0.7065]], "relaxed_in": "r²SCAN", "starting_structure": "a calculated one from the Alexandria database"}, "values": {"filled_shells": {"Nb 4d": {"electrons_per_atom": 4.2, "centre_eV": -3.84, "lower_mark_eV": -8.1, "upper_mark_eV": -1.0}, "W 5d": {"electrons_per_atom": 4.8, "centre_eV": -3.87, "lower_mark_eV": -7.8, "upper_mark_eV": -1.1}, "B 2p": {"electrons_per_atom": 2.5, "centre_eV": -5.34, "lower_mark_eV": -9.5, "upper_mark_eV": -2.8}}, "states_at_the_fermi_level_per_eV_per_atom": 0.38, "mean_states_per_eV_per_atom_in_ranges_from_the_fermi_level": {"−1.5 to 0 eV": 0.23, "−0.3 to 0 eV": 0.33, "0 to 0.3 eV": 0.37, "0 to 1.5 eV": 0.47}, "shares_at_the_fermi_level_percent": {"W 5d": 43, "Nb 4d": 40, "B 2p": 13, "the rest": 4}, "states_at_the_fermi_level_per_eV_per_atom_of_its_element": {"Nb 4d": 0.61, "W 5d": 0.64, "B 2p": 0.095}}, "ground_state": {"method": "r²SCAN", "program": "our DFT code", "energy_above_hull_meV_per_atom": 10, "magnetic_order": "none"}, "notes_on_the_results": {"notes": ["Within 1.5 eV of the Fermi level the density of states, per eV and atom and averaged over about 0.1 eV, is highest (0.55) at +1.20 eV. Within 1.5 eV of the Fermi level it is lowest (0.15) at −1.10 eV.", "The remaining notes are on the crystal's structure and ground state.", "The crystal lies 10 meV per atom above another structure of this formula, one from the Materials Project in space group Amm2."]}, "run_times": {"this_property": ["Our DFT code, r²SCAN single point with density of states (8 atoms, 528 k-points, 3,234-point k-mesh for the density of states): 25 s on 16 vCPUs (AMD EPYC)."]}}